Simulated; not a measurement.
{"formula": "Ca2SeAt2", "space_group": "R-3m", "property": "effective masses", "method": {"name": "r²SCAN+rVV10 without spin–orbit coupling or phonons, as the bare bands' conductivity masses, averaged over each edge's carriers at 300 K", "program": "The DFT code and BoltzTraP2 26.3.1", "known_error": "Without spin–orbit coupling, masses in compounds of Tl, Pb, Bi, Po or At can be far off, and in our tests on two lead chalcogenides were about four times the measured ones or more."}, "notes": ["A carrier's mass is the harmonic mean over directions.", "The distance to the next band is the least at one k-point, among the states within 0.1 eV of the edge.", "Spin–orbit coupling on its heavy atoms can change the masses markedly.", "Spin–orbit coupling splits a degenerate valence top, and can make the holes' density-of-states mass lighter.", "Coordinates of k are in the reciprocal axes of the conventional cell.", "The remaining notes are on the crystal's structure and ground state.", "Nearly all the compounds of At from which the hull is built are copies of like elements' compounds, so a missing competing phase is likelier than usual.", "Spin–orbit coupling, left out unless a result names it, is strong in At. In our r²SCAN tests it raised four astatides' formation energies by 0.2 eV per At atom, lowered KAtF₄'s by as much, and narrowed the astatides' gaps by up to 0.9 eV.", "The gap in r²SCAN+rVV10 is typically 20 to 30% too narrow, by our tests.", "With spin–orbit coupling a gap in r²SCAN+rVV10 is usually too narrow, so it needn't be nearer the real one than the gap without."], "structure": {"cell": {"a": 4.354, "c": 32.192}, "sites": [["Ca", "6c", 0, 0, 0.3846], ["Se", "3a", 0, 0, 0], ["At", "6c", 0, 0, 0.2211]], "relaxed_in": "r²SCAN+rVV10", "starting_structure": "a guess, made by putting other elements into another crystal's structure, with its cell estimated from like compounds, by learned potentials and a fit to DFT's volumes"}, "values": {"electron_mass_mₑ": 0.76, "electron_masses_by_direction_mₑ": {"in the ab plane": 0.53, "along c": 6.9}, "electron_density_of_states_mass_mₑ": 2.5, "effective_density_of_conduction_states_at_300_K_per_cm3": 9.9e+19, "conduction_bottom_at": "zone-boundary point k = (0.5, 0, 0.5)", "distance_to_the_next_conduction_band_eV": 1.52, "hole_mass_mₑ": 0.88, "hole_masses_by_direction_mₑ": {"in the ab plane": 0.69, "along c": 1.9}, "hole_density_of_states_mass_mₑ": 1.6, "effective_density_of_valence_states_at_300_K_per_cm3": 5e+19, "valence_top_at": "Γ", "distance_to_the_next_valence_band_eV": 0.0}, "ground_state": {"method": "r²SCAN+rVV10", "program": "dft", "energy_above_hull_meV_per_atom": 22, "magnetic_order": "none"}, "notes_on_the_results": {"notes": ["Two bands meet at the valence top, to within 5 meV."]}, "run_times": {"this_property": ["r²SCAN+rVV10 single point with band energies, 2 runs (5 atoms, 64 k-points): 24 s (bands at 49 k-points) and 31 s (bands at 48 k-points) on 4 vCPUs (Intel Xeon).", "r²SCAN+rVV10 single point with band energies, 4 runs (5 atoms, 64 k-points): from 7 s to 24 s (both of those: bands at 320 k-points) on 16 vCPUs, summing to 65 s.", "BoltzTraP2, band interpolation and Boltzmann transport (5 atoms, 6 bands, 519 irreducible k-points): 24 s on 4 vCPUs (AMD EPYC).", "Together these used 23 vCPU-minutes."]}}